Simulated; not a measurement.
{"formula": "Ba4Zn3Ga", "space_group": "Pmm2", "property": "electric field gradients and quadrupole couplings", "method": {"name": "r²SCAN", "program": "dft", "known_error": "In our tests on 74 crystals, 83 quadrupole couplings of various elements lay typically 10% from the measured ones, and within 25% four times in five, though small ones can be far off."}, "notes": ["The gradients are for atoms at rest. Vzz is the tensor's principal value of largest size. A coupling is the size of eQVzz/h, for the isotope's tabulated quadrupole moment Q (Stone, IAEA, INDC(NDS)-0833, 2021). A site's number counts its element's sites in the structure's order."], "caution": "Some of these results are doubtful; see the notes after them.", "values": {"sites": {"Ba1": {"Vzz_1e21_V_per_m2": -5.28, "asymmetry": 0.03, "isotope": "137Ba", "quadrupole_coupling_size_MHz": 30.2, "highest_NQR_line_MHz": 15.1}, "Ba2": {"Vzz_1e21_V_per_m2": -8.48, "asymmetry": 0.66, "isotope": "137Ba", "quadrupole_coupling_size_MHz": 48.4, "highest_NQR_line_MHz": 25.9}, "Ba3": {"Vzz_1e21_V_per_m2": 6.91, "asymmetry": 0.77, "isotope": "137Ba", "quadrupole_coupling_size_MHz": 39.4, "highest_NQR_line_MHz": 21.6}, "Ba4": {"Vzz_1e21_V_per_m2": 6.9, "asymmetry": 0.97, "isotope": "137Ba", "quadrupole_coupling_size_MHz": 39.4, "highest_NQR_line_MHz": 22.6}, "Zn1": {"Vzz_1e21_V_per_m2": -3.71, "asymmetry": 0.48, "isotope": "67Zn", "quadrupole_coupling_size_MHz": 10.9, "highest_NQR_line_MHz": 3.15}, "Zn2": {"Vzz_1e21_V_per_m2": -7.14, "asymmetry": 0.26, "isotope": "67Zn", "quadrupole_coupling_size_MHz": 21.1, "highest_NQR_line_MHz": 6.24}, "Zn3": {"Vzz_1e21_V_per_m2": -4.55, "asymmetry": 0.48, "isotope": "67Zn", "quadrupole_coupling_size_MHz": 13.4, "highest_NQR_line_MHz": 3.86}, "Ga": {"Vzz_1e21_V_per_m2": 5.47, "asymmetry": 0.76, "Vzz_axis": "along c", "isotope": "69Ga", "quadrupole_coupling_size_MHz": 22.6, "highest_NQR_line_MHz": 12.3}}}, "structure": {"cell": {"a": 4.619, "b": 5.387, "c": 11.116}, "sites": [["Ba", "1a", 0, 0, 0], ["Ba", "1b", 0, 0.5, 0.4972], ["Ba", "1c", 0.5, 0, 0.3014], ["Ba", "1d", 0.5, 0.5, 0.8001], ["Zn", "1a", 0, 0, 0.6888], ["Zn", "1b", 0, 0.5, 0.1896], ["Zn", "1c", 0.5, 0, 0.6094], ["Ga", "1d", 0.5, 0.5, 0.1086]], "relaxed_in": "r²SCAN", "starting_structure": "a calculated one from the Alexandria database"}, "ground_state": {"method": "r²SCAN", "program": "dft", "energy_above_hull_meV_per_atom": 3, "magnetic_order": "none"}, "notes_on_the_results": {"notes": ["By Löwdin's projections, Ga's p orbital along the axis of Vzz holds 0.86 electrons, and the two across it 0.97 each on average. These counts move charge from anions to cations, so they compare only between sites with like neighbours, and to about 0.03 electron. In our tests an imbalance of under 0.2 electron followed the gradient poorly.", "At Ba1, Ba2, Ba3, Ba4, Zn1, Zn2 and Zn3, a coarser mesh of k-points may change the gradient by up to a quarter, or by 0.04 × 10²¹ V/m² where it is small.", "Where the asymmetry is near 1, Vzz's sign and axis say little."]}, "run_times": {"this_property": ["r²SCAN single point with electric field gradients, 2 runs (8 atoms): 25 s (700 k-points) and 45 s (1,430 k-points) on 16 vCPUs (AMD EPYC).", "r²SCAN single point (8 atoms, 336 k-points): 54 s on 4 vCPUs (AMD EPYC).", "Together these used 22 vCPU-minutes."]}}